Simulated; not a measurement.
{"formula": "Y5Cu2Ag", "space_group": "I4/mcm", "property": "orbital make-up of the electronic states", "method": {"name": "r²SCAN, with Löwdin's projections of the states", "program": "our DFT code", "known_error": "In our tests on 61 crystals, our DFT code and VASP agreed within 0.05 eV on a centre and 1 point on a share nine times in ten, but another choice of orbitals often changes a share by 10 to 60% of itself, and typically moves a centre by 0.1 eV, or by 0.3 for an early metal's d and 0.7 for a metal's p."}, "notes": ["Our DFT code projects the states on free atoms' orbitals, made orthogonal by Löwdin's method, and our own script averages over energy, so counts and shares are approximate.", "A shell's centre is the mean energy of the middle 80% of its filled states, over all its element's atoms, and its marks are the means around their 10% and 90% points. Its count includes its share of the bonds, so a formally empty shell has one too.", "Energies are from the Fermi level, and states are counted down to −12 eV, or −17 for Y 4d. A shell may have gaps between its marks, so its centre is a mean and needn't be a level. Weight in a distant band can pull a mark far out, and the centre too.", "Densities of states are of both spins, and are converged to about 5%, except beside narrow peaks and in dips. Those at the Fermi level are averaged over about 0.1 eV, so beside a steep edge they take in its tail.", "The rest of the states lies in shells that aren't named, such as most elements' outer s, or in no orbital, as between the atoms. Most metals' empty p shells aren't projected on, so their neighbours' counts and shares take in part of that weight.", "The d shell of Y is wide enough to take in part of the neighbours' states, so its weight in the filled states and at the Fermi level can be too high."], "caution": "The crystal's structure or ground state is in some doubt; see the notes after the results.", "values": {"filled_shells": {"Y 4d": {"electrons_per_atom": 2.1, "centre_eV": -1.46, "lower_mark_eV": -3.9, "upper_mark_eV": -0.2}, "Cu 3d": {"electrons_per_atom": 9.7, "centre_eV": -3.38, "lower_mark_eV": -3.7, "upper_mark_eV": -3.0}, "Ag 4d": {"electrons_per_atom": 9.7, "centre_eV": -5.06, "lower_mark_eV": -5.2, "upper_mark_eV": -4.9}}, "states_at_the_fermi_level_per_eV_per_atom": 0.96, "mean_states_per_eV_per_atom_in_ranges_from_the_fermi_level": {"−1.5 to 0 eV": 0.72, "−0.3 to 0 eV": 1.01, "0 to 0.3 eV": 1.06, "0 to 1.5 eV": 1.18}, "shares_at_the_fermi_level_percent": {"Y 4d": 78, "Cu 3d": 2, "Ag 4d": 1, "the rest": 19}, "states_at_the_fermi_level_per_eV_per_atom_of_its_element": {"Y 4d": 1.2, "Cu 3d": 0.078, "Ag 4d": 0.063}}, "structure": {"cell": {"a": 7.883, "c": 12.805}, "sites": [["Y", "4c", 0, 0, 0], ["Y", "16l", 0.1601, 0.6601, 0.1406], ["Cu", "8h", 0.3743, 0.8743, 0], ["Ag", "4a", 0, 0, 0.25]], "relaxed_in": "r²SCAN", "starting_structure": "a calculated one from the Alexandria database"}, "ground_state": {"method": "r²SCAN", "program": "our DFT code", "energy_above_hull_meV_per_atom": 40, "magnetic_order": "ferromagnetic"}, "notes_on_the_results": {"notes": ["Within 1.5 eV of the Fermi level the density of states, per eV and atom and averaged over about 0.1 eV, is highest (1.51) at +0.95 eV. Within 1.5 eV of the Fermi level it is lowest (0.38) at −1.25 eV.", "The remaining notes are on the crystal's structure and ground state.", "DFT often gives a metal weak moments that the real one lacks, so this one's may not be real."]}, "run_times": {"this_property": ["Our DFT code, r²SCAN single point with density of states, 4 runs (16 atoms, 10×10×10 k-mesh for the density of states, spin-polarised): from 1.8 min (6×6×6 k-mesh) to 3.5 min (9×9×9 k-mesh) on 16 vCPUs (AMD EPYC), summing to 11 min."]}}